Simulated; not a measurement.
{"formula": "HgCoBr4", "space_group": "P-42c", "property": "effective masses", "method": {"name": "r²SCAN+U+rVV10 without spin–orbit coupling or phonons, as the bare bands' conductivity masses, averaged over each edge's carriers at 300 K", "program": "The DFT code and BoltzTraP2 26.3.1", "known_error": "We have no test on magnets, whose masses depend strongly on the functional and the U."}, "notes": ["A carrier's mass is the harmonic mean over directions.", "The distance to the next band is the least at one k-point, among the states within 0.1 eV of the edge.", "A density-of-states mass is that of one band with both spins which would hold as many carriers.", "Spin–orbit coupling on its heavy atoms can change the masses markedly.", "The moments are held in their order, which a real crystal may have lost at 300 K. Another order, even of nearly the same energy, can halve or double a heavy mass.", "These masses can depend strongly on the U, and with the same U two codes differed by a quarter in one of our tests. Real carriers in such a crystal may hop as small polarons, which are left out.", "The remaining notes are on the crystal's structure and ground state.", "In our tests on five chlorides and bromides, the gap in r²SCAN with a U was up to 1.5 eV too narrow.", "r²SCAN+U+rVV10 can choose the wrong magnetic order, or give one to a crystal that really has none."], "caution": "The crystal's structure or ground state is in some doubt; see the notes after the results.", "values": {"electron_mass_mₑ": 0.31, "electron_density_of_states_mass_mₑ": 0.19, "effective_density_of_conduction_states_at_300_K_per_cm3": 2.1e+18, "conduction_bottom_at": "Γ", "distance_to_the_next_conduction_band_of_its_spin_eV": 0.75, "distance_to_the_conduction_bottom_of_the_other_spin_eV": 0.1, "hole_mass_mₑ": 1.6, "hole_masses_by_direction_mₑ": {"in the ab plane": 1.6, "along c": 1.6}, "hole_density_of_states_mass_mₑ": 1.1, "effective_density_of_valence_states_at_300_K_per_cm3": 2.9e+19, "valence_top_at": "Γ", "distance_to_the_next_valence_band_of_its_spin_eV": 0.0, "distance_to_the_valence_top_of_the_other_spin_eV": 0.07}, "structure": {"cell": {"a": 5.78, "c": 11.129}, "sites": [["Hg", "2e", 0, 0, 0], ["Co", "2b", 0.5, 0, 0.25], ["Br", "8n", 0.2663, 0.2704, 0.6322]], "relaxed_in": "r²SCAN+U+rVV10 (U = 2.3 eV on Co)", "starting_structure": "a calculated one from the Alexandria database"}, "ground_state": {"method": "r²SCAN+U+rVV10", "program": "dft", "energy_above_hull_meV_per_atom": 50, "magnetic_order": "ferromagnetic", "kind_of_order_is_decided_in_this_method": false}, "notes_on_the_results": {"notes": ["The remaining notes are on the crystal's structure and ground state.", "The magnetic order is undecided, since the lowest states are too close to rank with confidence.", "The gap depends on the order: in r²SCAN+U+rVV10 and on the same k-points, another state, with opposed spins and no net moment, has a gap that is 0.19 eV wider."]}, "run_times": {"this_property": ["r²SCAN+U+rVV10 single point with band energies, 6 runs (12 atoms, 128 k-points, spin-polarised): from 38 s (bands at 24 k-points) to 2.1 min (bands at 132 k-points) on 16 vCPUs (Intel Xeon), summing to 7.2 min.", "BoltzTraP2, band interpolation and Boltzmann transport (12 atoms, 13 bands, 429 irreducible k-points): 11 s on 4 vCPUs (Intel Xeon).", "Together these used 1.9 vCPU-hours."]}}